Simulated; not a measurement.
{"formula": "Ba2CaYCo8O14", "space_group": "P1", "property": "band gap and magnetic moments under pressure", "method": {"name": "r²SCAN+U (U = 2.3 eV on Co), from cells of slightly less and more volume with the shape and atoms relaxed, at 0 K", "program": "dft", "known_error": "In our tests of r²SCAN on nine mostly stiff crystals without moments, the gap's dE/d ln V was on average 1.0 eV from the measured one and its dE/dP 7 meV per GPa, though a soft crystal's error per GPa can be many times that, and those tests say nothing of a magnet's slopes."}, "notes": ["The remaining notes are on the crystal's structure and ground state.", "In our tests on oxides, the gap in r²SCAN with a U missed measured ones by 0.5 eV on average, and was about as often too wide as too narrow.", "r²SCAN+U can choose the wrong magnetic order, or give one to a crystal that really has none.", "With a U, an order of the d orbitals can distort a crystal far more than it really does."], "caution": "The crystal's structure or ground state is in some doubt; see the notes after the results.", "values": {"gap_slope_with_pressure_meV_per_GPa": -16.1, "gap_slope_with_log_volume_eV": 1.83, "least_direct_gap_slope_with_log_volume_eV": 1.8, "log_moment_slope_with_log_volume": 0.17, "hydrostatic_bulk_modulus_GPa": 113}, "structure": {"cell": {"a": 6.273, "b": 6.333, "c": 10.253, "alpha": 89.43, "beta": 89, "gamma": 60.52}, "sites": [["Ba", "1a", 0, 0, 0], ["Ba", "1a", 0.3128, 0.3357, 0.4889], ["Ca", "1a", 0.9898, 0.0112, 0.6224], ["Y", "1a", 0.3217, 0.3372, 0.1239], ["Co", "1a", 0.3171, 0.8264, 0.3108], ["Co", "1a", 0.4728, 0.5086, 0.8075], ["Co", "1a", 0.4993, 0.0139, 0.8057], ["Co", "1a", 0.6444, 0.6763, 0.5517], ["Co", "1a", 0.6551, 0.6703, 0.0556], ["Co", "1a", 0.8118, 0.861, 0.3086], ["Co", "1a", 0.837, 0.334, 0.3076], ["Co", "1a", 0.9959, 0.4902, 0.8065], ["O", "1a", 0.1397, 0.6798, 0.2361], ["O", "1a", 0.1511, 0.6878, 0.7722], ["O", "1a", 0.1864, 0.1672, 0.2663], ["O", "1a", 0.1942, 0.1878, 0.7176], ["O", "1a", 0.3312, 0.7571, 0.496], ["O", "1a", 0.4581, 0.5479, 0.9929], ["O", "1a", 0.4908, 0.9878, 0.9968], ["O", "1a", 0.6519, 0.671, 0.7407], ["O", "1a", 0.6602, 0.6735, 0.238], ["O", "1a", 0.6757, 0.1778, 0.2261], ["O", "1a", 0.68, 0.1898, 0.7816], ["O", "1a", 0.739, 0.8963, 0.4981], ["O", "1a", 0.8293, 0.3618, 0.4955], ["O", "1a", 0.9733, 0.4567, 0.9977]], "relaxed_in": "r²SCAN+U (U = 2.3 eV on Co)", "starting_structure": "a calculated one from the Materials Project"}, "ground_state": {"method": "r²SCAN+U", "program": "dft", "energy_above_hull_meV_per_atom": 18, "band_gap_eV": 1.01, "magnetic_order": "antiferromagnetic"}, "notes_on_the_results": {"notes": ["With 2% less and more volume (steps of 0.02 in ln V), and the shape and atoms relaxed, in the same magnetic order, the pressure changes by +2.36 and −2.18 GPa, which is a bulk modulus of 113 GPa. Each 1% of volume changes a by 0.41%, b by 0.28% and c by 0.35%, and the angles too.", "The r²SCAN+U gap changes by −37 meV when squeezed and by +36 meV when stretched, so dE/d ln V is 1.83 eV and dE/dP is −16.1 meV per GPa.", "The least direct gap changes by −36 meV when squeezed and by +36 meV when stretched, so its dE/d ln V is 1.80 eV and its dE/dP is −15.8 meV per GPa.", "The integral of the spin density's size, which is 0.95 μB per atom, changes by −0.34% when squeezed and by +0.33% when stretched, so d ln m/d ln V is 0.17.", "The remaining notes are on the crystal's structure and ground state.", "The crystal's relaxation began in space group Cm with 26 atoms in the primitive cell, and didn't keep that symmetry."]}, "run_times": {"this_property": ["r²SCAN+U relaxation in a fixed cell, 9 runs (52 atoms, 54 k-points, spin-polarised): from 5.2 min to 18 min (both of those: 8 steps) on 16 vCPUs, summing to 87 min.", "r²SCAN+U single point with band energies, 3 runs (52 atoms, 54 k-points, spin-polarised): from 2.8 min to 6.2 min (both of those: bands at 37 k-points) on 16 vCPUs (Intel Xeon), summing to 14 min.", "Together these used 27 vCPU-hours."]}}